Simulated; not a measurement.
{"formula": "Ni2MnIn", "space_group": "Fm-3m", "property": "relaxed structure and ground state", "method": {"name": "r²SCAN", "program": "VASP 6.6.1", "in_general": "The crystal is relaxed with density functional theory in VASP, a plane-wave PAW code, using r²SCAN, a meta-GGA functional, with spin. DFT starts from a learned potential's guess (PET-MAD or PET-OMat) where that lies near the starting structure, and from the starting structure too where the guess goes far. A few collinear magnetic orders are tried wherever a moment survives, and the relaxation keeps the starting symmetry unless such an order lowers it. All this is at 0 K, for perfectly ordered crystals, without zero-point energy, spin–orbit coupling, a Hubbard U or long-range dispersion forces. VASP gives the energies, forces and stresses, and our own optimiser moves the atoms and the cell, with the stress corrected for the finite cutoff.", "caveats": ["In our tests r²SCAN made most magnetic metals' net moments too large, a few by over half. A weak moment can be several times too large, and even a large one may not be real."]}, "notes": ["In our tests r²SCAN made most magnetic metals' net moments too large, a few by over half. A weak moment can be several times too large, and even a large one may not be real."], "structure": {"cell": {"a": 6.031}, "sites": [["Ni", "8c", 0.25, 0.25, 0.25], ["Mn", "4a", 0, 0, 0], ["In", "4b", 0.5, 0.5, 0.5]], "relaxed_in": "r²SCAN", "starting_structure": "a measured one from the Crystallography Open Database", "before_relaxation": {"space_group": "Fm-3m", "cell": {"a": 6.075}, "sites": [["Ni", "8c", 0.25, 0.25, 0.25], ["Mn", "4a", 0, 0, 0], ["In", "4b", 0.5, 0.5, 0.5]]}}, "values": {"volume_Å3_per_atom": 13.71, "density_g_per_cm3": 8.69, "formation_energy_eV_per_atom": -0.205, "cohesive_energy_eV_per_atom": 3.93, "band_gap_eV": 0.0, "magnetic_order": "ferromagnetic", "net_spin_moment_μB_per_formula_unit": 4.94, "largest_atomic_spin_moment_μB": 3.87}, "measured": ["Measured at an unlisted temperature: a = 6.075 Å (Buschow et al., Journal of Magnetism and Magnetic Materials 38, 1, 1983; COD 1537968). The relaxed volume is 2.2% smaller."], "notes_on_the_results": {"notes": ["Relaxed Ni₂MnIn: space group Fm-3m, 4 atoms in the primitive cell, 13.71 Å³ per atom, 8.69 g/cm³", "Neighbours: Ni has 4 Mn at 2.61 Å, 4 In at 2.61 Å and 6 Ni at 3.02 Å. Mn has 8 Ni at 2.61 Å and 6 In at 3.02 Å. In has 8 Ni at 2.61 Å and 6 Mn at 3.02 Å.", "Formation energy: −0.205 eV per atom, from ferromagnetic fcc Ni (space group Fm-3m), antiferromagnetic δ-Mn (space group Im-3m, lower in r²SCAN than its usual form) and tetragonal In (space group I4/mmm).", "Cohesive energy: 3.93 eV per atom, from free atoms. The elements' own are Ni 4.63, Mn 3.23, In 2.40. These all leave out spin–orbit coupling, which usually lowers a free atom's energy more than a bound one's, and so would probably lower the crystal's cohesive energy by up to about 0.10 eV per atom.", "Magnetism: ferromagnetic, with a net moment of 4.94 μB per formula unit (μ₀M = 1.050 T). The moments within atomic spheres, whose radii are about 0.4 of each atom's shortest bond and so grow with it, are Ni 0.56, Mn 3.87 μB.", "This is the lowest state found from six collinear starts. On the structure relaxed from parallel spins, rougher runs with fewer k-points give the states these energies in meV per Ni or Mn atom, by the share of Mn–Mn pairs that are opposed: parallel, 0; 1/4 at 4.26 Å and half at 6.02 Å, +21; half at 4.26 Å and all at 6.02 Å, +34; 2/3 at 4.26 Å and 1/3 at 6.02 Å, +41. With each relaxed and with the full k-points, the best other state of short period lies 34 meV per Ni or Mn atom higher. An order that turns over less often, as with two layers up and two down, or unevenly, as with one spin in four, lies closer to parallel spins, at +21 meV per Ni or Mn atom in the rougher runs, but isn't counted as the best other state. The list leaves out further states, from +48 up.", "Band gap (r²SCAN): none, so it is a metal. The density of states at the Fermi level, averaged over about 0.1 eV, is 0.86 per eV per atom. Its spin polarisation is 61%, in favour of the minority spin."]}, "run_times": {"this_calculation": ["VASP, r²SCAN single point, 7 runs (spin-polarised, light settings): from 50 s (4 atoms, 5×5×5 k-mesh) to 27 min (16 atoms, 128 k-points) on 4 vCPUs, summing to 42 min.", "VASP, r²SCAN single point, 2 runs (spin-polarised): 5.0 min (8 atoms, 500 k-points) and 10 min (16 atoms, 128 k-points, light settings) on 16 vCPUs (AMD EPYC).", "The learned potential PET-OMat, finite-difference Hessian to precondition DFT's relaxation, 3 runs: from 8 s to 10 s (both of those: 4 atoms) on 4 vCPUs, summing to 26 s.", "VASP, r²SCAN relaxation (4 atoms, 7×7×7 k-mesh, spin-polarised, 2 steps): 2.6 min on 4 vCPUs (Intel Xeon).", "VASP, r²SCAN relaxation, 2 runs (spin-polarised, 2 steps): 4.1 min (4 atoms, 2,000 k-points) and 4.6 min (8 atoms, 196 k-points) on 16 vCPUs.", "VASP, r²SCAN single point with band energies (4 atoms, 2,000 k-points, bands at 83 k-points, spin-polarised): 2.2 min on 16 vCPUs (AMD EPYC).", "Together these used 10 vCPU-hours."]}}